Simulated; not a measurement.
{"formula": "Rb2KCuO2", "space_group": "Pnnm", "property": "electric field gradients and quadrupole couplings", "method": {"name": "r²SCAN", "program": "dft", "known_error": "In our tests on 74 crystals, 83 quadrupole couplings of various elements lay typically 10% from the measured ones, and within 25% four times in five, though small ones can be far off."}, "notes": ["The gradients are for atoms at rest. Vzz is the tensor's principal value of largest size. A coupling is the size of eQVzz/h, for the isotope's tabulated quadrupole moment Q (Stone, IAEA, INDC(NDS)-0833, 2021).", "The remaining notes are on the crystal's structure and ground state.", "r²SCAN binds monovalent Cu in oxides too weakly against divalent Cu and the metal, by about 0.1 eV for each Cu atom in our test against measurement. So it makes Cu₂O unstable against CuO and Cu, though the real one is stable.", "r²SCAN puts Cu's and Ag's filled d levels too high, so such a compound's gap is typically 0.8 to 1.5 eV too narrow, and can close."], "caution": "Some of these results are doubtful; see the notes after them.", "structure": {"cell": {"a": 5.95, "b": 10.603, "c": 4.323}, "sites": [["Rb", "4g", 0.389, 0.246, 0], ["K", "2a", 0, 0, 0], ["Cu", "2c", 0, 0.5, 0], ["O", "4g", 0.2404, 0.6021, 0]], "relaxed_in": "r²SCAN", "starting_structure": "a calculated one from the Alexandria database"}, "values": {"sites": {"Rb": {"Vzz_1e21_V_per_m2": 7.72, "asymmetry": 0.82, "isotope": "87Rb", "quadrupole_coupling_size_MHz": 24.9, "highest_NQR_line_MHz": 13.8}, "K": {"Vzz_1e21_V_per_m2": 6.65, "asymmetry": 0.31, "isotope": "39K", "quadrupole_coupling_size_MHz": 9.7, "highest_NQR_line_MHz": 4.93}, "Cu": {"Vzz_1e21_V_per_m2": -9.85, "asymmetry": 0.15, "Vzz_axis": "towards a neighbouring O", "isotope": "63Cu", "quadrupole_coupling_size_MHz": 52.4, "highest_NQR_line_MHz": 26.3}, "O": {"Vzz_1e21_V_per_m2": 4.97, "asymmetry": 0.39, "isotope": "17O", "quadrupole_coupling_size_MHz": 3.07, "highest_NQR_line_MHz": 0.897}}}, "ground_state": {"method": "r²SCAN", "program": "dft", "energy_above_hull_meV_per_atom": 45, "magnetic_order": "none"}, "notes_on_the_results": {"notes": ["Among the atoms of Cu, Vzz lies along 2 different directions.", "By Löwdin's projections, Cu's d orbitals hold 9.57 electrons, and dxy + dx²−y² − (dxz + dyz)/2 − dz² is +0.39, with z along the axis of Vzz. These counts move charge from anions to cations, so they compare only between sites with like neighbours, and to about 0.03 electron. A positive imbalance makes Vzz more positive, but uneven p orbitals, which aren't counted, often outweigh it.", "Where the asymmetry is near 1, Vzz's sign and axis say little."]}, "run_times": {"this_property": ["r²SCAN single point with electric field gradients (12 atoms, 140 k-points): 22 s on 4 vCPUs (Intel Xeon).", "r²SCAN single point (12 atoms, 140 k-points): 39 s on 4 vCPUs (Intel Xeon).", "Together these used 4.1 vCPU-minutes."]}}